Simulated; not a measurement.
{"formula": "MgPtO2", "space_group": "Cmmm", "property": "magnetic ground state among collinear orders", "method": {"name": "r²SCAN", "program": "dft", "known_error": "On oxides and halides that come out as metals without a U in our tests, it told rightly whether a magnet has a net moment or is an antiferromagnet in 25 of 44, and gave moments to 32 of 38 that have no magnetic order. Its competing phases and elements may have used any of our builds. Put on one zero, their energies agreed within 0.13 meV per atom in nine of ten, but about one magnetic run in fifty ended in another state."}, "notes": ["The moments are spins alone, and a site's is that within a sphere whose radius is about 0.4 of its atom's shortest bond.", "A label such as Pt1 counts that element's sites, in the structure's order.", "The values with spin–orbit coupling rest on a further run, with no atom moved and the spins started along c. All the others leave it out.", "This is the lowest state found from seven collinear starts.", "Without a U, r²SCAN can turn an insulating oxide or halide with moments into a metal.", "r²SCAN can give a metal moments that are too large, or that the real one lacks, and can choose the wrong order."], "caution": "Some of these results are doubtful; see the notes after them.", "structure": {"cell": {"a": 5.37, "b": 11.273, "c": 2.966}, "sites": [["Mg", "4e", 0.25, 0.25, 0], ["Pt", "2c", 0.5, 0, 0.5], ["Pt", "2d", 0, 0, 0.5], ["O", "4i", 0, 0.1176, 0], ["O", "4j", 0, 0.3186, 0.5]], "relaxed_in": "r²SCAN", "starting_structure": "a calculated one from the Alexandria database"}, "values": {"magnetic_order": "ferromagnetic", "kind_of_order_is_decided_in_this_method": false, "net_moment_μB_per_formula_unit": 0.09, "magnetisation_T": 0.024, "site_moments_μB": {"Pt1": 0.08}, "spin_polarisation_at_fermi_level_percent": -33, "with_spin_orbit": {"net_spin_moment_μB_per_formula_unit": 0.0}, "without_it_on_the_same_k_points": {"net_spin_moment_μB_per_formula_unit": 0.1}}, "ground_state": {"method": "r²SCAN", "program": "dft", "energy_above_hull_meV_per_atom": 89}, "notes_on_the_results": {"notes": ["Its moments are too faint for the states to be ranked, so the kind of order isn't decided.", "The polarisation is averaged over about 0.1 eV, and is negative since it favours the minority spin.", "The moments vanish in a run with spin–orbit coupling, so the magnetic order that is given may exist only without it."]}}